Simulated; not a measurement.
{"formula": "LaMnO4", "space_group": "I4_1/amd", "property": "orbital make-up of the electronic states", "method": {"name": "r²SCAN+U (U = 1.7 eV on Mn), with Löwdin's projections of the states", "program": "our DFT code", "known_error": "In our tests on eleven compounds of Cr to Ni, VASP's U, which acts on other orbitals than our DFT code's, gave the d states 1 to 9 points more of the valence edge, in one made the lowest empty state another band's, and moved the d states' centre up by up to 0.4 eV and the anion's p down by up to 0.6 in the five where those were compared, while another choice of orbitals often changes a share by 10 to 60% of itself."}, "notes": ["Our DFT code projects the states on free atoms' orbitals, made orthogonal by Löwdin's method, and our own script averages over energy, so counts and shares are approximate.", "A shell's centre is the mean energy of the middle 80% of its filled states, over all its element's atoms, and its marks are the means around their 10% and 90% points. Its count includes its share of the bonds, so a formally empty shell has one too.", "What a shell has below the lowest energy that is counted, as in the 2s bands of N, O and F, is left out, so its count can be short.", "Energies are from the valence-band top, and states are counted down to −12 eV. A shell may have gaps between its marks, so its centre is a mean and needn't be a level. Weight in a distant band can pull a mark far out, and the centre too.", "The U lowers the filled states of the shell that it acts on and raises the empty ones, so these figures depend on its size.", "The shares of the highest filled and the lowest empty state are means over any states that are degenerate with them. Those within 0.3 eV can differ, since a flatter band nearby can outweigh that state.", "The rest of the states lies in shells that aren't named, such as most elements' outer s, or in no orbital, as between the atoms. Most metals' empty p shells aren't projected on, so their neighbours' counts and shares take in part of that weight.", "The d shell of La is wide enough to take in part of the neighbours' states, so its weight in the filled states can be too high.", "The f shell of La is empty in the free atom, so its count is mixed in from other states, and its weight in the filled states depends much on the projection.", "r²SCAN puts the empty f levels of La too low, so their share of the lowest empty states can be too high.", "The remaining notes are on the crystal's structure and ground state.", "In our tests on oxides, the gap in r²SCAN with a U missed measured ones by 0.5 eV on average, and was about as often too wide as too narrow.", "r²SCAN+U can choose the wrong magnetic order, or give one to a crystal that really has none."], "caution": "The crystal's structure or ground state is in some doubt; see the notes after the results.", "values": {"filled_shells": {"La 5d": {"electrons_per_atom": 1.1, "centre_eV": -3.51, "lower_mark_eV": -5.1, "upper_mark_eV": -1.5}, "La 4f": {"electrons_per_atom": 0.2, "centre_eV": -2.54, "lower_mark_eV": -4.3, "upper_mark_eV": -0.9}, "Mn 3d": {"electrons_per_atom": 4.8, "centre_eV": -4.37, "lower_mark_eV": -5.7, "upper_mark_eV": -0.9}, "O 2p": {"electrons_per_atom": 4.7, "centre_eV": -2.96, "lower_mark_eV": -4.9, "upper_mark_eV": -1.1}}, "shares_within_0.3_eV_of_the_valence_band_top_percent": {"O 2p": 64, "Mn 3d": 30, "La 5d": 2, "La 4f": 1, "the rest": 2}, "shares_within_0.3_eV_of_the_conduction_band_bottom_percent": {"Mn 3d": 51, "O 2p": 38, "La 5d": 3, "La 4f": 3, "the rest": 5}, "shares_of_the_highest_filled_state_percent": {"O 2p": 64, "Mn 3d": 30, "La 5d": 2, "La 4f": 1, "the rest": 3}, "shares_of_the_lowest_empty_state_percent": {"Mn 3d": 53, "O 2p": 35, "La 4f": 4, "La 5d": 3, "the rest": 6}}, "structure": {"origin_choice": 2, "cell": {"a": 7.43, "c": 6.487}, "sites": [["La", "4a", 0, 0.75, 0.125], ["Mn", "4b", 0, 0.25, 0.375], ["O", "16h", 0, 0.0747, 0.2089]], "relaxed_in": "r²SCAN+U (U = 1.7 eV on Mn)", "starting_structure": "a guess, made by putting other elements into another crystal's structure, and relaxing or resizing it with learned potentials"}, "ground_state": {"method": "r²SCAN+U", "program": "our DFT code", "energy_above_hull_meV_per_atom": 77, "magnetic_order": "antiferromagnetic"}, "notes_on_the_results": {"notes": ["The remaining notes are on the crystal's structure and ground state.", "Another structure of this formula, one built by analogy with a form of LaCrO₄, in space group P2_1/c, lies 16 meV per atom below the crystal.", "The electrons with a U may settle in several states, and this is the lowest that a search found in this cell."]}, "run_times": {"this_property": ["Our DFT code, r²SCAN+U single point with density of states (12 atoms, 5×5×5 k-mesh, 12×12×12 k-mesh for the density of states, spin-polarised): 52 s on 16 vCPUs (AMD EPYC)."]}}